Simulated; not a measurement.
{"formula": "Ba8Sn2Sb", "space_group": "C2/m", "property": "relaxed structure and formation energy", "method": {"name": "r²SCAN", "program": "dft", "known_error": "On alloys and other crystals with few anions or none in our tests, it missed measured formation enthalpies by 0.05 eV per atom and volumes by 1.5% on average. Its competing phases and elements may have used any of our builds. Put on one zero, their energies agreed within 0.13 meV per atom in nine of ten, but about one magnetic run in fifty ended in another state."}, "notes": ["A learned potential took the relaxation's first steps, and DFT finished it. No distortion of lower symmetry was looked for, except any that an order of spins or orbitals brings, so the crystal may be unstable against one.", "The states at the Fermi level are averaged over about 0.1 eV.", "A label such as Ba1 counts that element's sites, in the structure's order.", "Our list of phases has no other structure of this formula, so none was compared.", "r²SCAN puts grey tin, the reference for Sn, about 0.1 eV per atom too far below white tin, the metal (against the real difference in Mehl et al., arXiv:2010.07168). So a metal's formation energy can be about 0.1 eV too high for each Sn atom, as our fit to measured intermetallics also finds, with a wide scatter. That changes its energy above the hull only where elemental Sn is a competing phase."], "structure": {"cell": {"a": 23.575, "b": 5.719, "c": 8.076, "beta": 104.82}, "sites": [["Ba", "4i", 0.0937, 0, 0.4387], ["Ba", "4i", 0.1652, 0, 0.9898], ["Ba", "4i", 0.2756, 0, 0.669], ["Ba", "4i", 0.463, 0, 0.1973], ["Sn", "4i", 0.3192, 0, 0.2683], ["Sb", "2a", 0, 0, 0]], "relaxed_in": "r²SCAN", "before_relaxation": {"source": "a calculated one from the Alexandria database", "space_group": "C2/m", "cell": {"a": 22.648, "b": 5.815, "c": 8.153, "beta": 103.57}, "sites": [["Ba", "4i", 0.0927, 0, 0.4321], ["Ba", "4i", 0.1611, 0, 0.9705], ["Ba", "4i", 0.2828, 0, 0.6819], ["Ba", "4i", 0.4651, 0, 0.2076], ["Sn", "4i", 0.3126, 0, 0.2711], ["Sb", "2a", 0, 0, 0]]}}, "values": {"formation_energy_eV_per_atom": -0.665, "energy_above_hull_meV_per_atom": null, "cohesive_energy_eV_per_atom": 2.97, "band_gap_eV": 0.0, "states_at_fermi_level_per_eV_per_atom": 0.29, "unenhanced_sommerfeld_coefficient_mJ_per_K2_per_mol_of_atoms": 0.69, "density_g_per_cm3": 4.6, "volume_Å3_per_atom": 47.85, "magnetic_order": "antiferromagnetic", "kind_of_order_is_decided_in_this_method": true, "net_moment_μB_per_formula_unit": 0.0, "formation_energy_with_spin_orbit_eV_per_atom": -0.667, "band_gap_with_spin_orbit_eV": 0.0, "states_at_fermi_level_with_spin_orbit_per_eV_per_atom": 0.3, "dimensions_of_bonding": 3, "is_polar": false, "nearest_neighbours_Å": {"Ba–Sb": 3.49, "Ba–Sn": 3.58}, "neighbours": {"Ba1": "1 Sb at 3.66 Å, 2 Sn at 3.94 Å and 9 Ba at 4.21 to 4.54 Å", "Ba2": "3 Sn (2 at 3.61 and 1 at 3.75 Å), 1 Sb at 3.92 Å and 7 Ba at 3.97 to 4.37 Å", "Ba3": "3 Sn (1 at 3.64 and 2 at 3.74 Å) and 8 Ba at 3.92 to 4.45 Å", "Ba4": "2 Sb at 3.49 Å, 1 Sn at 3.58 Å and 7 Ba at 4.01 to 4.54 Å", "Sn": "9 Ba at 3.58 to 3.94 Å [1 more Ba at 4.68 Å]", "Sb": "8 Ba (4 at 3.49, 2 at 3.66 and 2 at 3.92 Å) [cube]"}, "lowest_mixture_of_other_formulas": [{"formula": "Ba2Sn", "space_group": "Pnma", "share_of_atoms": 0.545, "formation_energy_eV_per_atom": -0.769, "structure_is_from": "the Materials Project"}, {"formula": "Ba5Sb3", "space_group": "P6_3/mcm", "share_of_atoms": 0.242, "formation_energy_eV_per_atom": -1.255, "structure_is_from": "the Materials Project"}, {"formula": "Ba", "share_of_atoms": 0.212}], "energy_above_that_mixture_meV_per_atom": null}, "notes_on_the_results": {"notes": ["The values with spin–orbit coupling rest on a further run, with no atom moved and the spins started along c. All the others leave it out. The coupling's change in the states at the Fermi level is only rough, above all near a band's edge, since its tetrahedra aren't corrected for the bands' curvature.", "The hull is built from a list of measured and predicted phases of these elements, in the same method. Most of those were relaxed by a learned potential and then loosely by DFT, which in a few left the potential's cell as it was. Unlike the crystal, the competing phases and elements weren't searched for opposed orders of spins that no one atom holds, which could lower some of them.", "The formation energy is relative to bcc Ba, grey Sn and rhombohedral Sb. The magnetic state that is counted for Ba may not be the lowest in this method, and a lower one would raise the formation energy.", "Each spin is spread over several atoms or lies between them. The spin density's absolute value adds up to 3.58 μB per formula unit, and the moments within atomic spheres, without their signs, to 0.70. The state that counts as parallel spins has a net moment of 1.81 μB per formula unit, though part of that state's own spin density is opposed, so that its absolute value adds up to 3.71. DFT often gives a metal weak moments that the real one lacks, so this one's may not be real."]}, "run_times": {"relaxation_and_ground_state": ["The learned potential PET-MAD, first guess at the structure, which DFT may not use (11 atoms): 13 s on 4 vCPUs (AMD EPYC).", "r²SCAN single point, 2 runs (11 atoms): 18 s (25 k-points, spin-polarised) and 18 s (72 k-points, light settings) on 4 vCPUs.", "r²SCAN single point, 13 runs (spin-polarised, light settings): from 12 s (11 atoms, 72 k-points) to 37 s (44 atoms, 24 k-points) on 16 vCPUs, summing to 4.3 min.", "r²SCAN relaxation, 8 runs (spin-polarised): from 31 s (11 atoms, 80 k-points, 7 steps) to 3.2 min (44 atoms, 35 k-points, 7 steps) on 16 vCPUs (AMD EPYC), summing to 14 min.", "r²SCAN single point, 26 runs (spin-polarised): from 18 s (11 atoms, 36 k-points, light settings) to 3.2 min (22 atoms, 270 k-points) on 16 vCPUs (Intel Xeon), summing to 24 min.", "r²SCAN relaxation (22 atoms, 100 k-points, spin-polarised, 5 steps): 1.7 min on 16 vCPUs (Intel Xeon).", "r²SCAN single point with band energies (22 atoms, 100 k-points, bands at 88 k-points, spin-polarised): 2.4 min on 16 vCPUs (Intel Xeon).", "r²SCAN single point with density of states (22 atoms, 25 k-points, 200-point k-mesh for the density of states, spin-polarised): 72 s on 16 vCPUs (Intel Xeon).", "r²SCAN+SOC single point with density of states (22 atoms, 25 k-points, 200-point k-mesh for the density of states): 24 min on 16 vCPUs (Intel Xeon).", "Together these used 19 vCPU-hours."]}}